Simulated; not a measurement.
{"formula": "YAgMgF6", "space_group": "P4_2nm", "property": "Pockels effect", "method": {"name": "r²SCAN perturbation theory for χ⁽²⁾, the Raman tensors, the Born charges and the vibrations at Γ, in a clamped cell at 0 K and at low optical frequency", "program": "The DFT code, with our own scripts for combining those by Veithen, Gonze and Ghosez's formula", "known_error": "In our tests on ten bulk crystals with gaps over 1.5 eV in r²SCAN, a main entry was typically 16% from the measured one and 0.6 to 1.3 times it, but three or four times off against films of AlN and GaN, and other entries were rougher."}, "notes": ["r is in Voigt's notation, with x, y and z along a, b and c. Symmetry gives the entries that aren't listed, and all change sign in the inverted crystal.", "Each largest value is over all polarisations of the light and directions of the field. The field's sense, which isn't given, is the one that makes r positive, and its parts' signs follow that.", "A field E changes the refractive index n by −n³rE/2.", "The remaining notes are on the crystal's structure and ground state.", "r²SCAN puts Cu's and Ag's filled d levels too high, so such a compound's gap is typically 1 to 2 eV too narrow, and can close."], "values": {"largest_r_pm_per_V": 0.71, "largest_n3r_pm_per_V": 2.45, "largest_n3r_over_the_permittivity_along_the_field_pm_per_V": 0.39, "of_the_largest_r": {"light_polarised": "at θ = 36° from z, at any φ", "field": "at θ = 71° from z and at the light's φ plus 180°", "electrons_part_pm_per_V": -0.04, "ions_part_pm_per_V": 0.75, "clamped_permittivity_along_the_field": 6.94, "vibrations_that_give_most": [{"frequency_cm-1": 95, "part_pm_per_V": 0.28, "kinetic_energy": "57% on Ag and 32% on F"}, {"frequency_cm-1": 214, "part_pm_per_V": 0.26, "kinetic_energy": "93% on F"}, {"frequency_cm-1": 123, "part_pm_per_V": -0.22, "kinetic_energy": "68% on F, 17% on Y and 14% on Ag"}]}, "of_the_largest_n3r_over_the_permittivity": {"light_polarised": "along c", "field": "along c", "refractive_index": 1.526, "r_pm_per_V": 0.65, "electrons_part_pm_per_V": -0.15, "ions_part_pm_per_V": 0.8, "clamped_permittivity_along_the_field": 5.98, "vibrations_that_give_most": [{"frequency_cm-1": 125, "part_pm_per_V": 0.44, "kinetic_energy": "65% on Ag, 19% on Y and 14% on F"}, {"frequency_cm-1": 264, "part_pm_per_V": 0.27, "kinetic_energy": "97% on F"}]}, "r_pm_per_V": {"r51": 0.7, "r33": -0.65, "r13": 0.58}, "electrons_parts_pm_per_V": {"r51": -0.01, "r33": 0.15, "r13": -0.01}, "ions_parts_pm_per_V": {"r51": 0.71, "r33": -0.8, "r13": 0.59}, "refractive_indices_for_light_polarised": {"across c": 1.491, "along c": 1.526}}, "structure": {"cell": {"a": 5.111, "c": 10.054}, "sites": [["Ag", "2a", 0, 0, 0], ["Y", "2a", 0, 0, 0.3283], ["Mg", "2a", 0, 0, 0.6669], ["F", "4c", 0.1736, 0.1736, 0.5092], ["F", "4c", 0.2011, 0.2011, 0.8031], ["F", "4c", 0.2267, 0.2267, 0.1856]], "relaxed_in": "r²SCAN", "starting_structure": "a calculated one from the Alexandria database"}, "ground_state": {"method": "r²SCAN", "program": "dft", "energy_above_hull_meV_per_atom": 92, "magnetic_order": "none"}, "notes_on_the_results": {"notes": ["The electrons' response keeps r²SCAN's own gap, which is about 3.4 eV on its k-mesh, though a mesh can miss the band edges. The cell is clamped, as above its acoustic resonances, so the part that a piezoelectric strain adds is left out.", "The product n³r is largest for about the same light and field as r."]}, "run_times": {"this_property": ["r²SCAN DFPT Raman tensors and χ⁽²⁾ with their ground state (18 atoms, 18 k-points, 75-point k-mesh for the density and further k-points of its own for the field's response): 2.1 min on 16 vCPUs (Intel Xeon).", "r²SCAN DFPT Γ-point phonons, permittivity and Born charges with their ground state (18 atoms, 75 k-points, further k-points of its own for the field's response): 54 s on 16 vCPUs (AMD EPYC).", "Together these used 48 vCPU-minutes."]}}